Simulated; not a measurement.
{"formula": "Na2S2O3", "space_group": "P2_1/c", "property": "Bader charges", "method": {"name": "r²SCAN, with Bader's analysis of the density", "program": "our DFT code", "known_error": "In our tests on over 100 crystals, our DFT code's and VASP's mean charges of an element differed by 0.01 e in the median, and by about 0.3 e at most, in perchlorates, where our DFT code's match a calculation with all the electrons."}, "notes": ["Sites are numbered by element in the order of the structure's list, and are given only where an element's atoms differ by 0.05 e or more.", "A Bader charge is not an oxidation state: in a salt it's usually smaller, and in an alloy it also counts how the atoms share the space.", "Our own script averages the atoms' charges, and gives any maximum of the density on a bond between two like atoms of a non-metal or metalloid to those atoms.", "The remaining notes are on the crystal's structure and ground state.", "The gap in r²SCAN is typically 20 to 30% too narrow, by our tests."], "values": {"mean_charges_e": {"Na": 0.89, "S": 1.27, "O": -1.44}, "charges_of_unlike_sites_e": {"S1": 3.15, "S2": -0.61}, "mean_basin_volumes_Å3": {"Na": 9.0, "S": 19.6, "O": 17.2}}, "structure": {"cell": {"a": 8.48, "b": 8.077, "c": 6.4, "beta": 96.81}, "sites": [["Na", "4e", 0.0464, 0.1967, 0.1236], ["Na", "4e", 0.4177, 0.6261, 0.7046], ["S", "4e", 0.2331, 0.5479, 0.2044], ["S", "4e", 0.2883, 0.1047, 0.4753], ["O", "4e", 0.1182, 0.0372, 0.824], ["O", "4e", 0.1634, 0.7041, 0.1163], ["O", "4e", 0.3834, 0.5857, 0.3394]], "relaxed_in": "r²SCAN", "starting_structure": "a measured one from the Crystallography Open Database"}, "ground_state": {"method": "r²SCAN", "program": "our DFT code", "energy_above_hull_meV_per_atom": 44, "magnetic_order": "none"}, "run_times": {"this_property": ["Our DFT code, r²SCAN single point with Bader charges (28 atoms, 90 k-points): 16 s on 16 vCPUs (AMD EPYC)."]}}